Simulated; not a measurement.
{"formula": "Sr3GaN3", "space_group": "P6_3/m", "property": "point defect", "of": {"defect": "interstitial Ga"}, "method": {"name": "r²SCAN supercell at one k-point, searched from several starting structures in PBEsol, relaxed in VASP, given its energies by single points in our DFT code, corrected for its size, and set against HSE06's band edges", "program": "VASP 6.6.1 for the supercells' structures, with our DFT code for their energies, our DFT code for the band edges and the permittivity, and pydefect 0.10.1 for the correction", "known_error": "This sort of defect wasn't checked systematically, but donors' levels deeper than 0.1 eV were 0.4 eV from measured ones on average, and anion vacancies' 0.6 eV; formation energies were 0.5 eV off for Schottky and Frenkel pairs, nearly all in halides, and a like calculation of neutral oxygen vacancies was 0.8 eV off. All those tests but the oxygen vacancies' had VASP's energies for the supercells, and not our DFT code's. The cells weren't relaxed again in our DFT code, which would usually change the energies only slightly. A capture's relaxation and emission peak are more sensitive to that."}, "notes": ["Charges from +3 to +1 were calculated, in a supercell of 84 atoms whose images lie 10.8 Å apart. There, at one mean-value k-point, away from Γ, VASP relaxed six defect structures with PBEsol, and then, with r²SCAN, the best at each charge that the defect held. A relaxation stops, often at its first step in the second functional, once it is predicted to gain under 4 meV more in the first or 8 meV in the second, and that gain is counted. One that runs out of steps may have up to 50 meV left. The size correction (after Kumagai and Oba) uses a static permittivity of 13.7 to 14.3 by axis.", "N₂ is taken as no richer than at 1000 K and 1 bar, and all else is at 0 K."], "caution": "Some of these results are doubtful; see the notes after them.", "structure": {"cell": {"a": 7.57, "c": 5.408}, "sites": [["Sr", "6h", 0.358, 0.0719, 0.25], ["Ga", "2c", "1/3", "2/3", 0.25], ["N", "6h", 0.0956, 0.693, 0.25]], "relaxed_in": "r²SCAN", "starting_structure": "a measured one from the Crystallography Open Database"}, "values": {"host_band_gap_eV": 1.42, "stable_charges": [3, 2, 1, 0], "further_charges_may_be_stable": true, "transition_levels": [{"charges": "+3/+2", "above_valence_band_eV": 0.23, "below_conduction_band_eV": 1.19}, {"charges": "+2/+1", "above_valence_band_eV": 0.43, "below_conduction_band_eV": 0.99}, {"charges": "+1/0", "above_valence_band_eV": 1.41, "below_conduction_band_eV": 0.02, "kind": "shallow donor"}], "formation_energy_with_fermi_level_at_valence_band_top_eV": {"+3": 0.63, "+2": 0.86, "+1": 1.29, "0": 2.7}, "formation_energy_with_fermi_level_in_mid_gap_eV": 2.0, "growth_for_these_energies": {"favours_the_defect": "most", "chemical_potentials_from_elements_at_0_K_eV": {"Ga": -0.57}, "in_equilibrium_with": ["N₂ gas at 1000 K and 1 bar", "solid SrGa₂ from the Materials Project"]}, "opposite_growth": {"chemical_potentials_from_elements_at_0_K_eV": {"Ga": -1.01}, "in_equilibrium_with": ["N₂ gas at 1000 K and 1 bar", "solid Sr₂N from the Materials Project"], "adds_to_formation_energy_eV": 0.44}, "unpaired_electrons": {"+3": 0, "+2": 1, "+1": 0}, "capture_of_a_carrier": {"charge_before": 2, "captures": "electron", "zero_phonon_line_eV": 0.99, "relaxation_energy_eV": 0.28, "mean_phonon_energy_meV": 46, "huang_rhys_factor": null, "classical_barrier_to_nonradiative_capture_eV": null, "emission_peak_if_radiative_eV": 0.72, "emission_width_at_300_K_eV": 0.32}}, "ground_state": {"method": "r²SCAN", "program": "our DFT code", "energy_above_hull_meV_per_atom": 0, "magnetic_order": "none"}, "notes_on_the_results": {"notes": ["Aligned by the mean electrostatic potential, HSE06's valence-band top lies 0.47 eV below r²SCAN's, and its conduction-band bottom 0.06 eV above r²SCAN's, whose gap is 0.89 eV with the supercell's settings. Unless it is said below, a deep level stays put while those edges move, so its depth changes by that edge's shift.", "The formation energies and levels are from single points in our DFT code with r²SCAN, at the same k-point, on the structures that VASP relaxed: the perfect cell's and the defect's at charges of +3, +2 and +1. The elements' energies are our DFT code's too, as the chemical potentials are. The structures, the spins, the orbitals that decide which states count, the band masses and the relaxation that follows a capture are VASP's. So are r²SCAN's own gap and band edges above.", "The level (+1/0) is shallow: no supercell had that charge, and a hydrogen-like model with a calculated band mass of 0.24 free-electron masses binds it by roughly 0.017 eV.", "At a charge of +3, it has 3 N at 1.93 to 2.03 Å, and one Sr atom has moved 1.1 Å away from it. At a charge of +2, with one unpaired electron and 61% of the atoms' spin on one Ga and four N, it has 2 N at 2.01 Å. At a charge of +1, it has 2 N at 2.10 to 2.13 Å.", "From its element at 0 K, whatever else that would form, it costs 0.57 eV less.", "At a charge of +2 the defect can capture an electron from the conduction-band bottom, which frees 0.99 eV. The atoms then move, by 1.6 amu^½ Å in mass-weighted distance, and give 0.28 eV to phonons, so the emission peaks at 0.72 eV. Of that relaxation, 0.14 eV is the correction for the cell's size, mostly for the ions' polarisation beyond it. The motion and its forces are only those within the cell. By the forces that set off that motion, the phonons' mean energy is 46 meV. That makes the band 0.27 eV wide at half its height in the cold, and 0.32 eV at 300 K. The classical barrier to capture and the Huang–Rhys factor are too sensitive to the small forces that were left on the initial structure to be given. Any error in HSE06's gap passes into these energies. Stiff modes rule the phonons' mean energy, so a Huang–Rhys factor made from it would be a lower bound. In our tests in GaN, this method's emission peaks were 0.15 to 0.9 eV too low.", "No run was made at a charge of 0, so a deeper state there isn't ruled out. No run was made at a negative charge, since the search stops where PBEsol shows no level of the defect's own for more electrons, so such a state isn't ruled out. That near the valence-band top, and at so high a charge, (+3/+2) may not lie in the gap at all, given the error of the correction for the cell's size. No search was made for a distortion that traps its electron on the host's atoms, and one so light is taken to stay free.", "The level (+3/+2) lies inside r²SCAN's own valence band, and would leave the gap if it moved with that edge to HSE06's. The level (+2/+1) lies inside r²SCAN's own valence band, and would leave the gap if it moved with that edge to HSE06's. The charge +2 is stable by only 0.10 eV, which is within this method's error, so it may not be stable at all. Each charge's spin was chosen at a k-point that splits degenerate levels, and in PBEsol unless another came close there, so a higher one may be the true one. Only its likeliest places were calculated, so a lower one may have been missed. Only the nearest neighbours are listed, so longer bonds may be left out.", "The remaining notes are on the crystal's structure and ground state.", "At its size, the gap in r²SCAN is typically 20 to 40% too narrow, by our tests, and can be under half the real one."]}, "run_times": {"this_property": ["Our DFT code, r²SCAN single point, 5 runs: from 5 s (14 atoms, 45 k-points) to 97 s (85 atoms, 1 k-point, spin-polarised, charged cell) on 4 vCPUs (Intel Xeon), summing to 4.2 min.", "Our DFT code, HSE06 single point with band energies (14 atoms, 80 k-points, bands at 1 k-point): 49 s on 16 vCPUs (AMD EPYC).", "Our DFT code, r²SCAN single point with band energies (14 atoms, 96 k-points, bands at 4 k-points): 10 s on 4 vCPUs (AMD EPYC).", "Our DFT code, r²SCAN DFPT Γ-point phonons, permittivity and Born charges with their ground state (14 atoms, 96 k-points, further k-points of its own for the field's response): 2.0 min on 4 vCPUs (AMD EPYC 9R45).", "pydefect, finite-size charge corrections, 11 runs: 2 to 3 s each on 4 vCPUs (AMD EPYC), summing to 24 s.", "Its runs, timed or not, include those on the perfect crystal, and any on an element, but not those behind its hull of competing phases."]}}